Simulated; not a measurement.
{"formula": "LaAgAl3", "space_group": "I-4m2", "property": "relaxed structure and formation energy", "method": {"name": "r²SCAN", "program": "dft", "known_error": "On alloys and other crystals with few anions or none in our tests, it missed measured formation enthalpies by 0.05 eV per atom and volumes by 1.5% on average. Its competing phases and elements may have used any of our builds. Put on one zero, their energies agreed within 0.13 meV per atom in nine of ten, but about one magnetic run in fifty ended in another state."}, "notes": ["A learned potential took the relaxation's first steps, and DFT finished it. No distortion of lower symmetry was looked for, except any that an order of spins or orbitals brings, so the crystal may be unstable against one.", "The hull is built from a list of measured and predicted phases of these elements, in the same method. Most of those were relaxed by a learned potential and then loosely by DFT, which in a few left the potential's cell as it was.", "In our tests the cohesive energies of 22 transition metals missed by 0.4 eV per atom on average, and a compound carries its elements' errors in proportion.", "The states at the Fermi level are averaged over about 0.1 eV.", "A label such as Al1 counts that element's sites, in the structure's order.", "The formation energy is relative to double hcp La, fcc Ag and fcc Al."], "structure": {"cell": {"a": 4.349, "c": 11.179}, "sites": [["La", "2a", 0, 0, 0], ["Ag", "2c", 0, 0.5, 0.25], ["Al", "2d", 0, 0.5, 0.75], ["Al", "4e", 0, 0, 0.3847]], "relaxed_in": "r²SCAN", "before_relaxation": {"source": "a guess, made by putting other elements into another crystal's structure, and relaxing or resizing it with learned potentials", "space_group": "I-4m2", "cell": {"a": 4.343, "c": 11.073}, "sites": [["La", "2a", 0, 0, 0], ["Ag", "2c", 0, 0.5, 0.25], ["Al", "2d", 0, 0.5, 0.75], ["Al", "4e", 0, 0, 0.3845]]}}, "values": {"formation_energy_eV_per_atom": -0.447, "energy_above_hull_meV_per_atom": 22, "cohesive_energy_eV_per_atom": 3.96, "band_gap_eV": 0.0, "states_at_fermi_level_per_eV_per_atom": 0.28, "unenhanced_sommerfeld_coefficient_mJ_per_K2_per_mol_of_atoms": 0.66, "density_g_per_cm3": 5.15, "volume_Å3_per_atom": 21.14, "magnetic_order": "none", "dimensions_of_bonding": 3, "is_polar": false, "nearest_neighbours_Å": {"Al–Al": 2.58, "Ag–Al": 2.64, "La–Al": 3.33}, "neighbours": {"La": "12 Al (8 at 3.33 and 4 at 3.54 Å) and 4 Ag at 3.54 Å", "Ag": "8 Al (4 at 2.64 and 4 at 3.07 Å) and 4 La at 3.54 Å [distorted cuboctahedron]", "Al1": "4 Al at 2.64 Å, 4 Ag at 3.07 Å and 4 La at 3.54 Å [distorted cuboctahedron]", "Al2": "3 Al (1 at 2.58 and 2 at 2.64 Å), 2 Ag at 2.64 Å and 4 La at 3.33 Å"}, "lowest_mixture_of_other_formulas": [{"formula": "LaAg2Al3", "space_group": "P6/mmm", "share_of_atoms": 0.6, "formation_energy_eV_per_atom": -0.414, "structure_is_from": "Alexandria"}, {"formula": "LaAl3", "space_group": "P6_3/mmc", "share_of_atoms": 0.4, "formation_energy_eV_per_atom": -0.481, "structure_is_from": "the Materials Project"}], "energy_above_that_mixture_meV_per_atom": -7}, "notes_on_the_results": {"notes": ["The crystal lies 22 meV per atom above another structure of this formula, one built by analogy with a form of PrAgAl₃, in space group I4mm. That structure has a formation energy of −0.470 eV per atom and 21.1 Å³ per atom, and is listed with 5 atoms in its primitive cell. On its own mesh of k-points, that structure's gap is zero in r²SCAN.", "The relaxed crystal is itself among the listed phases, one built by analogy with a form of TbAgAl₃.", "No lower state came from starting with parallel or opposed spins."]}, "run_times": {"relaxation_and_ground_state": ["The learned potential PET-MAD, first guess at the structure, which DFT may not use (5 atoms): 11 s on 4 vCPUs (AMD EPYC).", "r²SCAN single point, 8 runs: from 8 s (5 atoms, 288 k-points, light settings) to 29 s (10 atoms, 144 k-points, spin-polarised, light settings) on 4 vCPUs (Intel Xeon), summing to 1.9 min.", "r²SCAN single point (10 atoms, 144 k-points, spin-polarised, light settings): 14 s on 16 vCPUs (Intel Xeon).", "r²SCAN relaxation (5 atoms, 400 k-points, 5 steps): 30 s on 4 vCPUs (Intel Xeon).", "r²SCAN single point with band energies (5 atoms, 400 k-points, bands at 184 k-points): 16 s on 4 vCPUs (Intel Xeon).", "Together these used 15 vCPU-minutes."]}}